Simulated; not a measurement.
{"property": "binding energies and charge levels of a defect pair", "host": "zinc-blende GaAs", "formula": "GaAs", "space_group": "F-43m", "defect": "Ga on a site of As next to a vacancy of As", "symbol": "Ga_As–v_As", "method": "The defects' values and the gaps are calculated by DFT, and not measured. The main ones are the hybrid HSE06's, with r²SCAN's beside them where those were obtained. The program is the DFT code, a plane-wave PAW code, at 420 eV, with one mean-value k-point in each supercell. In every functional the cell is held at r²SCAN's lattice, and the host's sites and the distances between them are r²SCAN's. At each charge r²SCAN relaxed many starts in the small cell (sites, bonds made or broken, spins and random moves), and the best of those in the main cell. HSE06 then relaxed the best few at the charges that might be stable, with further starts where a carrier might settle on one atom. In the main cell the lowest states' energies add r²SCAN's change from that k-point to a 2×2×2 mesh. Charged cells have Kumagai and Oba's correction (Phys. Rev. B 89, 195205), by our own code, with the static permittivity. Band edges are the perfect crystal's in the same functional, a hybrid's from a coarse mesh plus r²SCAN's change to a fine one, and they aren't shifted to the measured gap. As a check of the size, r²SCAN's lowest structures were relaxed again in the large cell. There is no spin–orbit coupling, dispersion term or vibrational energy. Each run's spin is collinear and fixed. Open shells with no net spin were tried only on dangling bonds in a covalent crystal, or where some moments had turned over by themselves. Holes on separate anions were mostly tried only with parallel spins, so their net spin is undecided.", "known_error": "Against 60 measured levels of pairs, most of them in Si and none a deep one in an oxide, this method's HSE06 missed by 0.09 eV on average and by at most 0.42, so close levels or spins may be in the wrong order, and 14 of the 60 came out metastable or at or beyond a band's edge. Against 18 measured binding energies HSE06 missed by 0.21 eV on average and by at most 0.74, nearly always binding too strongly. Other functionals' values weren't checked against measurements. Levels in wide-gap oxides and nitrides are probably less sure, since they move with the share of exact exchange. The large cell moved about 95% of r²SCAN's levels and bindings by 0.09 eV or less, though it tends to move a layered host's further. Searching 61 defects again, with three times the random moves, found a lower state in HSE06 for 5 of them, by 0.2 to 0.5 eV, and at 7 of 183 stable charges.", "definitions": "The two parts are nearest neighbours of their kinds of site, and an interstitial lies beside its partner or on an atom beside it. A binding energy is the separate parts' energy less the pair's, so it's positive where they attract. At a fixed charge the parts share it in the cheapest way that their counted states allow, which may leave a hole (h⁺) or an electron (e⁻) to the crystal. At a given Fermi level each has its own stable charge, and electrons come and go at that level. A neutral defect is the lowest of its neutral state and its charged ones with their carriers given to the crystal, at the band's edge or self-trapped. Each charge has the lowest sites, shape and spin that were found for it, so a level may join states on unlike sites. Levels are thermodynamic. Stable charges, structures and unlabelled values are HSE06's. A level at or just beyond an edge is of a localised state, and may lie inside the real gap, above all where HSE06's is too narrow. Another functional's values are for the same charges, from its own valence band, and may lie outside its own gap. They're left out where no such state was obtained in it, or its lowest isn't counted. A state isn't counted if a carrier has over 30% of its weight spread on the far half of the atoms, so shallow, hydrogen-like levels are missing, and such a donor or acceptor shows as charged across the gap. Nor is one in which the host breaks down at an extreme charge, by joining its anions with more holes than the parts bring or by further atoms leaving their sites, though most that have a milder charge's shape do count, as do most pairs with v_O at +2. Such states weren't searched in full. A state's energy is its cell's less the perfect cell's, with its electrons exchanged at the valence band's top and no reservoir for its atoms. Its nearest atoms are in Å from its middle. An atom's moment is the spin in its share of the cell, which can be a neighbour's dangling bond's. A small v is a vacancy.", "notes_with_values_in_HSE06_unless_they_name_another_method": ["Some of these results are doubtful; see the notes after them."], "band_gap_eV": {"HSE06": 1.35, "r2SCAN": 0.96}, "binding_energies": {"at_fixed_charge": [{"reaction": "Ga_As(+1) + v_As(+1) → Ga_As–v_As(+2)", "binding_eV": {"HSE06": 0.57, "r2SCAN": 0.49, "r2SCAN_in_the_large_cell": 0.42}}, {"reaction": "Ga_As(0) + v_As(+1) → Ga_As–v_As(+1)", "binding_eV": {"HSE06": 0.75, "r2SCAN": 0.59, "r2SCAN_in_the_large_cell": 0.59}}, {"reaction": "Ga_As(-1) + v_As(+1) → Ga_As–v_As(0)", "binding_eV": {"HSE06": 0.73, "r2SCAN": 0.66, "r2SCAN_in_the_large_cell": 0.64}}, {"reaction": "Ga_As(-2) + v_As(+1) → Ga_As–v_As(-1)", "binding_eV": {"HSE06": 0.9, "r2SCAN": 0.86, "r2SCAN_in_the_large_cell": 0.86}}, {"reaction": "Ga_As(-2) + v_As(-1) → Ga_As–v_As(-3)", "binding_eV": {"HSE06": 0.08, "r2SCAN": 0.03, "r2SCAN_in_the_large_cell": 0.03}}], "by_fermi_level_in_HSE06": [{"fermi_level": "the valence band's top", "reaction": "Ga_As(+1) + v_As(+3) + 2 e⁻ → Ga_As–v_As(+2)", "binding_eV": {"HSE06": 0.43}}, {"fermi_level": "mid-gap", "reaction": "Ga_As(-1) + v_As(+1) + e⁻ → Ga_As–v_As(-1)", "binding_eV": {"HSE06": 0.86}}, {"fermi_level": "the conduction band's bottom", "reaction": "Ga_As(-2) + v_As(-1) → Ga_As–v_As(-3)", "binding_eV": {"HSE06": 0.08}}], "between_neutral_defects_in_HSE06": {"binding_eV": {"HSE06": 1.24}, "with_their_carriers_in_the_crystal": []}, "further_apart_in_r2SCAN": {"charge": 1, "about": "Some pairings beyond nearest neighbours, on the nearest pair's kinds of site, each relaxed once at its spin, with no search. A negative energy means that it's bound more strongly.", "pairings": [{"sites_apart_Å": 5.67, "energy_above_the_nearest_pair_eV": {"r2SCAN": 0.62}}]}}, "stable_charges_in_HSE06": [2, 1, 0, -1, -3], "charge_transition_levels": [{"transition": "(+2/+1)", "above_valence_band_eV": {"HSE06": 0.01, "r2SCAN": -0.11, "r2SCAN_in_the_large_cell": -0.13}, "below_conduction_band_in_HSE06_eV": 1.34}, {"transition": "(+1/0)", "above_valence_band_eV": {"HSE06": 0.46, "r2SCAN": 0.2, "r2SCAN_in_the_large_cell": 0.19}, "below_conduction_band_in_HSE06_eV": 0.89}, {"transition": "(0/-1)", "above_valence_band_eV": {"HSE06": 0.54, "r2SCAN": 0.32, "r2SCAN_in_the_large_cell": 0.32}, "below_conduction_band_in_HSE06_eV": 0.81}, {"transition": "(-1/-3)", "above_valence_band_eV": {"HSE06": 1.19, "r2SCAN": 0.97, "r2SCAN_in_the_large_cell": 0.96}, "below_conduction_band_in_HSE06_eV": 0.16}], "levels_of_metastable_charges_between": [{"transition": "(-2/-3)", "above_valence_band_eV": {"HSE06": 1.02, "r2SCAN": 0.87}, "below_conduction_band_in_HSE06_eV": 0.32}], "parts_alone": {"Ga_As": {"stable_charges_in_HSE06": [1, 0, -1, -2], "charge_transition_levels": [{"transition": "(+1/0)", "above_valence_band_eV": {"HSE06": 0.2, "r2SCAN": 0.0, "r2SCAN_in_the_large_cell": 0.04}, "below_conduction_band_in_HSE06_eV": 1.15}, {"transition": "(0/-1)", "above_valence_band_eV": {"HSE06": 0.44, "r2SCAN": 0.26, "r2SCAN_in_the_large_cell": 0.23}, "below_conduction_band_in_HSE06_eV": 0.91}, {"transition": "(-1/-2)", "above_valence_band_eV": {"HSE06": 0.71, "r2SCAN": 0.53, "r2SCAN_in_the_large_cell": 0.54}, "below_conduction_band_in_HSE06_eV": 0.63}]}, "v_As": {"stable_charges_in_HSE06": [3, 1, -1], "charge_transition_levels": [{"transition": "(+3/+1)", "above_valence_band_eV": {"HSE06": 0.07, "r2SCAN": -0.16, "r2SCAN_in_the_large_cell": -0.15}, "below_conduction_band_in_HSE06_eV": 1.28}, {"transition": "(+1/-1)", "above_valence_band_eV": {"HSE06": 0.78, "r2SCAN": 0.56, "r2SCAN_in_the_large_cell": 0.55}, "below_conduction_band_in_HSE06_eV": 0.57}], "levels_of_metastable_charges_between": [{"transition": "(+3/+2)", "above_valence_band_eV": {"HSE06": 0.24, "r2SCAN": -0.03, "r2SCAN_in_the_large_cell": -0.03}, "below_conduction_band_in_HSE06_eV": 1.11}, {"transition": "(+1/0)", "above_valence_band_eV": {"HSE06": 0.95, "r2SCAN": 0.68, "r2SCAN_in_the_large_cell": 0.68}, "below_conduction_band_in_HSE06_eV": 0.4}, {"transition": "(0/-1)", "above_valence_band_eV": {"HSE06": 0.61, "r2SCAN": 0.43, "r2SCAN_in_the_large_cell": 0.41}, "below_conduction_band_in_HSE06_eV": 0.74}]}}, "states": [{"method": "HSE06, with r²SCAN's change to the finer mesh in its energy", "charge": 5, "stable_for_fermi_levels_eV": null, "net_spin_μB": 0, "structure": "One Ga lies between the sites, with 3 Ga at 2.49 to 2.69 Å and 2 As at 2.87 to 2.88 Å. A 4-fold site of As is empty, 1.54 Å from the Ga. A 4-fold site of As is empty, 2.85 Å from the Ga. The two empty sites are 4.01 Å apart.", "energy_eV": {"HSE06": 5937.346}, "of_which_Kumagai_Oba_correction_eV": 1.613}, {"method": "HSE06, with r²SCAN's change to the finer mesh in its energy", "charge": 4, "stable_for_fermi_levels_eV": null, "net_spin_μB": 1, "structure": "One Ga lies on a 4-fold site of As, with 4 Ga at 2.40 to 2.60 Å. A 4-fold site of As is empty, 3.97 Å from the Ga. Its largest moments, in μB, are 0.27 on Ga and 0.16 on Ga.", "energy_eV": {"HSE06": 5936.792}, "of_which_Kumagai_Oba_correction_eV": 0.91}, {"method": "HSE06, with r²SCAN's change to the finer mesh in its energy", "charge": 3, "stable_for_fermi_levels_eV": null, "net_spin_μB": 2, "structure": "One Ga lies on a 4-fold site of As, with 4 Ga at 2.40 to 2.61 Å. A 4-fold site of As is empty, 3.95 Å from the Ga. Its largest moments, in μB, are 0.47 on Ga, 0.18 on Ga, 0.15 on Ga and 0.15 on Ga.", "energy_eV": {"HSE06": 5936.272}, "of_which_Kumagai_Oba_correction_eV": 0.476}, {"method": "HSE06, with r²SCAN's change to the finer mesh in its energy", "charge": 2, "stable_for_fermi_levels_eV": [0.0, 0.01], "net_spin_μB": 1, "structure": "One Ga lies on a 4-fold site of As, with 4 Ga at 2.36 to 2.46 Å. A 4-fold site of As is empty, 3.97 Å from the Ga. Its largest moments, in μB, are 0.23 on Ga, 0.14 on Ga and 0.12 on Ga.", "energy_eV": {"HSE06": 5936.007}, "of_which_Kumagai_Oba_correction_eV": 0.163, "nearest_atoms": ["Ga 1.41 0.04 1.40", "Ga 0.24 -1.65 0.25", "Ga 2.87 1.45 0.04", "Ga 2.76 -1.47 2.77", "Ga 0.03 1.45 2.89", "Ga -3.11 1.68 0.34", "Ga 0.33 1.69 -3.11", "Ga -3.12 -1.79 -3.12"], "next_state_found": {"method": "HSE06, with r²SCAN's change to the finer mesh in its energy", "higher_by_eV": {"HSE06": 0.02}, "net_spin_μB": 1, "structure": "One Ga lies between the sites, with 2 Ga at 2.49 to 2.63 Å and 2 As at 2.58 Å. One Ga lies between the sites, with 3 Ga at 2.49 to 2.55 Å. A 4-fold site of As is empty, 1.60 Å from the Ga and 3.00 Å from the Ga. A 4-fold site of As is empty, 3.25 Å from the Ga and 1.05 Å from the Ga. A 4-fold site of Ga is empty, 1.01 Å from the Ga and 1.94 Å from the Ga. Those two atoms are 2.49 Å apart. Its largest moments, in μB, are 0.21 on Ga, 0.14 on Ga and 0.14 on Ga."}}, {"method": "HSE06, with r²SCAN's change to the finer mesh in its energy", "charge": 1, "stable_for_fermi_levels_eV": [0.01, 0.46], "net_spin_μB": 0, "structure": "One Ga lies 0.86 Å from a 4-fold site of As, with 3 Ga at 2.44 to 2.49 Å. A 4-fold site of As is empty, 3.18 Å from the Ga. Of the host's other atoms, these have drawn together: Ga–Ga from 4.01 to 2.67 Å.", "energy_eV": {"HSE06": 5936.02}, "of_which_Kumagai_Oba_correction_eV": -0.002, "nearest_atoms": ["Ga -1.12 0.10 -1.12", "Ga 0.33 -1.30 0.34", "Ga 2.21 -1.55 2.21", "Ga -0.31 1.14 -3.17", "Ga -3.17 1.14 -0.31", "Ga -0.58 1.58 2.76", "Ga 2.76 1.58 -0.58"], "next_state_found": {"method": "HSE06, with r²SCAN's change to the finer mesh in its energy", "higher_by_eV": {"HSE06": 0.22}, "net_spin_μB": 2, "structure": "One Ga lies 0.50 Å from a 4-fold site of As, with 4 Ga at 2.52 to 2.63 Å. A 4-fold site of As is empty, 3.52 Å from the Ga. Of the host's other atoms, these have drawn together: Ga–Ga from 4.01 to 2.76 Å. Its largest moments, in μB, are 0.48 on Ga, 0.22 on Ga, 0.22 on Ga and 0.15 on Ga."}}, {"method": "HSE06, with r²SCAN's change to the finer mesh in its energy", "charge": 0, "stable_for_fermi_levels_eV": [0.46, 0.54], "net_spin_μB": 1, "structure": "One Ga lies 0.44 Å from a 4-fold site of As, with 4 Ga at 2.41 to 2.58 Å. A 4-fold site of As is empty, 3.57 Å from the Ga. Of the host's other atoms, these have drawn together: Ga–Ga from 4.01 to 2.80 Å. Its largest moments, in μB, are 0.24 on Ga, 0.14 on Ga and 0.13 on Ga.", "energy_eV": {"HSE06": 5936.479}, "of_which_Kumagai_Oba_correction_eV": 0, "nearest_atoms": ["Ga 1.28 0.01 -1.25", "Ga -0.35 1.16 0.28", "Ga -2.31 1.35 2.27", "Ga 2.98 -1.31 -0.17", "Ga 0.16 -1.28 -3.05", "Ga 2.80 1.29 -2.90", "Ga -2.90 -1.64 -0.42", "Ga 0.43 -1.70 2.91"], "next_state_found": {"method": "HSE06, with r²SCAN's change to the finer mesh in its energy", "higher_by_eV": {"HSE06": 0.08}, "net_spin_μB": 1, "structure": "One Ga lies on a 4-fold site of As, with 4 Ga at 2.38 to 2.53 Å. A 4-fold site of As is empty, 3.96 Å from the Ga. Its largest moments, in μB, are 0.25 on Ga and 0.22 on Ga."}}, {"method": "HSE06, with r²SCAN's change to the finer mesh in its energy", "charge": -1, "stable_for_fermi_levels_eV": [0.54, 1.19], "net_spin_μB": 0, "structure": "One Ga lies on a 4-fold site of As, with 4 Ga at 2.36 to 2.43 Å. A 4-fold site of As is empty, 3.99 Å from the Ga.", "energy_eV": {"HSE06": 5937.018}, "of_which_Kumagai_Oba_correction_eV": 0.163, "nearest_atoms": ["Ga -1.41 -0.06 1.41", "Ga 2.42 1.10 -2.73", "Ga 0.29 -1.03 -2.75", "Ga -2.80 -1.35 0.00", "Ga -0.03 -1.31 2.86", "Ga -0.20 1.56 0.18", "Ga -2.73 1.48 2.74", "Ga 3.06 -1.63 0.28"], "next_state_found": {"method": "HSE06, with r²SCAN's change to the finer mesh in its energy", "higher_by_eV": {"HSE06": 0.03}, "net_spin_μB": 0, "structure": "One Ga lies 0.31 Å from a 4-fold site of As, with 4 Ga at 2.38 to 2.49 Å. A 4-fold site of As is empty, 3.70 Å from the Ga. Of the host's other atoms, these have drawn together: Ga–Ga from 4.01 to 2.90 Å."}}, {"method": "HSE06, with r²SCAN's change to the finer mesh in its energy", "charge": -2, "stable_for_fermi_levels_eV": null, "net_spin_μB": 1, "structure": "One Ga lies on a 4-fold site of As, with 4 Ga at 2.36 to 2.42 Å. A 4-fold site of As is empty, 4.01 Å from the Ga. Of the host's other atoms, these have drawn together: Ga–Ga from 4.01 to 2.92 Å. Its largest moments, in μB, are 0.41 on Ga.", "energy_eV": {"HSE06": 5938.372}, "of_which_Kumagai_Oba_correction_eV": 0.488}, {"method": "HSE06, with r²SCAN's change to the finer mesh in its energy", "charge": -3, "stable_for_fermi_levels_eV": [1.19, 1.35], "net_spin_μB": 0, "structure": "One Ga lies 0.39 Å from a 4-fold site of As, with 4 Ga at 2.40 to 2.50 Å. A 4-fold site of As is empty, 3.62 Å from the Ga. Of the host's other atoms, these have drawn together: Ga–Ga from 4.01 to 2.76 Å and Ga–Ga from 4.01 to 2.77 Å.", "energy_eV": {"HSE06": 5939.396}, "of_which_Kumagai_Oba_correction_eV": 0.974, "nearest_atoms": ["Ga -1.28 0.03 1.28", "Ga 2.18 1.46 -2.20", "Ga 0.23 1.33 -0.24", "Ga 0.29 -1.56 -2.21", "Ga 2.24 -1.57 -0.26", "Ga -2.86 -1.39 0.17", "Ga -0.17 -1.39 2.86", "Ga -2.74 1.35 2.75"], "next_state_found": {"method": "HSE06, with r²SCAN's change to the finer mesh in its energy", "higher_by_eV": {"HSE06": 0.22}, "net_spin_μB": 0, "structure": "One Ga lies on a 4-fold site of As, with 4 Ga at 2.36 to 2.43 Å. One Ga lies between the sites, with 3 As at 2.60 to 3.02 Å and 2 Ga at 2.62 to 2.64 Å. A 4-fold site of Ga is empty, 6.20 Å from the Ga and 1.32 Å from the Ga. A 4-fold site of As is empty, 4.00 Å from the Ga and 1.28 Å from the Ga. The two empty sites are 2.45 Å apart. Those two atoms are 5.25 Å apart."}}, {"method": "HSE06, with r²SCAN's change to the finer mesh in its energy", "charge": -4, "stable_for_fermi_levels_eV": null, "net_spin_μB": 1, "structure": "One Ga lies 0.40 Å from a 4-fold site of As, with 4 Ga at 2.40 to 2.52 Å. A 4-fold site of As is empty, 3.61 Å from the Ga. Of the host's other atoms, these have drawn together: Ga–Ga from 4.01 to 2.85 Å and Ga–Ga from 4.01 to 2.70 Å. Its largest moments, in μB, are 0.19 on Ga and 0.16 on Ga.", "energy_eV": {"HSE06": 5941.315}, "of_which_Kumagai_Oba_correction_eV": 1.612}], "search": {"charges_tried": [-5, -4, -3, -2, -1, 0, 1, 2, 3, 4, 5, 6, 7], "r2SCAN_relaxations_in_the_small_cell": 670, "r2SCAN_relaxations_in_the_main_cell": 163, "HSE06_relaxations": 40}, "host_crystal": {"lattice": "relaxed in r²SCAN", "primitive_cell_Å": ["2.8335 -2.8335 0.0000", "-2.8335 0.0000 -2.8333", "2.8335 2.8335 0.0000"], "atoms_Å": ["Ga 0.0000 0.0000 0.0000", "As 1.4167 -1.4167 -1.4167"], "static_permittivity_in_r2SCAN_xx_yy_zz": [13.6, 13.6, 13.6], "supercells": {"small": {"atoms": 64, "nearest_image_Å": 11.3}, "main": {"atoms": 216, "nearest_image_Å": 17.0, "matrix": [[3, 6, 3], [3, 0, 3], [3, 0, -3]], "k_point": [0.23, -0.23, -0.25]}, "large": {"atoms": 440, "nearest_image_Å": 23.7}}}, "notes_on_the_results": {"notes_with_values_in_HSE06_unless_they_name_another_method": ["Ga_As–v_As(-3) is metastable: in r²SCAN the same atoms are 0.46 eV lower as another defect, which isn't counted and wasn't itself searched. There: One Ga lies on a 4-fold site of As, with 3 Ga at 2.39 to 2.40 Å. One Ga lies on a 4-fold site of As, with 3 Ga at 2.39 to 2.40 Å. A 4-fold site of Ga is empty, 2.58 Å from the Ga and 2.58 Å from the Ga. Those two atoms are 4.20 Å apart.", "In r²SCAN, at some Fermi levels, the atoms of Ga_As–v_As are lower as another defect of charge -3, which isn't counted. There: One Ga lies on a 4-fold site of As, with 3 Ga at 2.39 to 2.40 Å. One Ga lies on a 4-fold site of As, with 3 Ga at 2.39 to 2.40 Å. A 4-fold site of Ga is empty, 2.58 Å from the Ga and 2.58 Å from the Ga. Those two atoms are 4.20 Å apart.", "Ga_As(+1) has another spin within 0.1 eV, so its spin is undecided.", "Ga_As(0) has another spin within 0.1 eV, so its spin is undecided.", "In r²SCAN, at some Fermi levels, the atoms of v_As are lower as another defect of charge -3, which isn't counted. There: One Ga lies on a 4-fold site of As, with 3 Ga at 2.39 to 2.40 Å. A 4-fold site of Ga is empty, 2.54 Å from the Ga."]}, "run_times": ["search of many r²SCAN relaxations, four at a time, in the small cell, 18 runs (63 to 64 atoms): 1,357 to 2,534 s each on 16 vCPUs (AMD EPYC).", "r²SCAN relaxation, in the main cell: 72 s on 32 vCPUs (AMD EPYC).", "r²SCAN relaxation, in the main cell, 163 runs: 7 to 30 s each on one H100.", "r²SCAN relaxation, in the main cell: 608 s on 16 vCPUs (AMD EPYC).", "HSE06 band edges, in the primitive cell (2 atoms): 15 s on 32 vCPUs (AMD EPYC).", "r²SCAN band edges, in the primitive cell, 2 runs (2 atoms): 6 to 25 s each on 32 vCPUs (AMD EPYC).", "HSE06 relaxation, in the main cell, 41 runs: 16 to 101 s each on one H100.", "r²SCAN single point, in the main cell on 2×2×2 k-points: 273 s on 32 vCPUs (AMD EPYC).", "r²SCAN single point, in the main cell on 2×2×2 k-points, 54 runs: 10 to 24 s each on one H100.", "r²SCAN single point, in the main cell, 22 runs: 5 to 9 s each on one H100.", "r²SCAN relaxation, in the large cell, 6 runs: 14 to 44 s each on one H100."]}